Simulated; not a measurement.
{"formula": "KLiTcBr6", "space_group": "P-31c", "property": "effective masses", "method": {"name": "r²SCAN+rVV10 without spin–orbit coupling or phonons, as the bare bands' conductivity masses, averaged over each edge's carriers at 300 K", "program": "The DFT code and BoltzTraP2 26.3.1"}, "notes": ["A carrier's mass is the harmonic mean over directions.", "The distance to the next band is the least at one k-point, among the states within 0.1 eV of the edge.", "The masses are averaged over magnetic domains.", "The moments are held in their order, which a real crystal may have lost at 300 K. Another order, even of nearly the same energy, can halve or double a heavy mass.", "The remaining notes are on the crystal's structure and ground state.", "Without a U, the gap in r²SCAN+rVV10 of a compound with moments on an open d shell can be several times too narrow.", "r²SCAN+rVV10 can choose the wrong magnetic order, or give one to a crystal that really has none."], "caution": "Some of these results are doubtful; see the notes after them.", "values": {"electron_mass_mₑ": 9.9, "electron_masses_by_direction_mₑ": {"in the ab plane": 7.6, "along c": 26}, "electron_density_of_states_mass_mₑ": 10, "effective_density_of_conduction_states_at_300_K_per_cm3": 8e+20, "distance_to_the_next_conduction_band_of_its_spin_eV": 0.0, "hole_mass_mₑ": 18, "hole_masses_by_direction_mₑ": {"in the ab plane": 17, "along c": 22}, "hole_density_of_states_mass_mₑ": 9.7, "effective_density_of_valence_states_at_300_K_per_cm3": 7.6e+20, "distance_to_the_next_valence_band_of_its_spin_eV": 0.0}, "structure": {"cell": {"a": 6.772, "c": 13.912}, "sites": [["K", "2b", 0, 0, 0], ["Li", "2c", "1/3", "2/3", 0.25], ["Tc", "2d", "2/3", "1/3", 0.25], ["Br", "12i", 0.0187, 0.3768, 0.6447]], "relaxed_in": "r²SCAN+rVV10", "starting_structure": "a calculated one from the Alexandria database"}, "ground_state": {"method": "r²SCAN+rVV10", "program": "dft", "energy_above_hull_meV_per_atom": 52, "magnetic_order": "antiferromagnetic"}, "notes_on_the_results": {"notes": ["The magnetic cell is twice as large as the crystal's primitive cell. That folds the bands, so the next band can be the same one, brought from another wavevector.", "A check of the slopes at some points suggests that the interpolation makes the holes about 13% too heavy."], "on_the_method": {"known_error": "We have no test on magnets or on bands as narrow as its electrons' and holes', whose masses depend strongly on the functional, and whose real carriers often hop as small polarons."}}, "run_times": {"this_property": ["r²SCAN+rVV10 single point with band energies, 6 runs (36 atoms, 54 k-points, spin-polarised): from 2.0 min (bands at 20 k-points) to 6.5 min (bands at 160 k-points) on 16 vCPUs (Intel Xeon), summing to 30 min.", "BoltzTraP2, band interpolation and Boltzmann transport (36 atoms, 44 bands, 128 irreducible k-points): 4 s on 4 vCPUs (AMD EPYC).", "Together these used 8.0 vCPU-hours."]}}